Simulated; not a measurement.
{"formula": "C16H34Cu2N8O2PtS4", "space_group": "P-1", "property": "orbital make-up of the electronic states", "method": {"name": "r²SCAN+rVV10, with Löwdin's projections of the states", "program": "our DFT code", "known_error": "In our tests on 61 crystals, our DFT code and VASP agreed within 0.05 eV on a centre and 1 point on a share nine times in ten, but another choice of orbitals often changes a share by 10 to 60% of itself, and typically moves a centre by 0.1 eV, or by 0.3 for an early metal's d and 0.7 for a metal's p."}, "notes": ["Our DFT code projects the states on free atoms' orbitals, made orthogonal by Löwdin's method, and our own script averages over energy, so counts and shares are approximate.", "A shell's centre is the mean energy of the middle 80% of its filled states, over all its element's atoms, and its marks are the means around their 10% and 90% points. Its count includes its share of the bonds, so a formally empty shell has one too.", "What a shell has below the lowest energy that is counted, as in the 2s bands of N, O and F, is left out, so its count can be short.", "Energies are from the valence-band top, and states are counted down to −12 eV. A shell may have gaps between its marks, so its centre is a mean and needn't be a level. Weight in a distant band can pull a mark far out, and the centre too.", "The shares of the highest filled and the lowest empty state are means over any states that are degenerate with them. Those within 0.3 eV can differ, since a flatter band nearby can outweigh that state.", "The rest of the states lies in shells that aren't named, such as most elements' outer s, or in no orbital, as between the atoms. Most metals' empty p shells aren't projected on, so their neighbours' counts and shares take in part of that weight.", "These states are calculated without spin–orbit coupling, which would split Pt 5d.", "The remaining notes are on the crystal's structure and ground state.", "r²SCAN binds monovalent Cu in oxides too weakly against divalent Cu and the metal, by about 0.1 eV for each Cu atom in our test against measurement. So it makes Cu₂O unstable against CuO and Cu, though the real one is stable.", "Without a U, the gap in r²SCAN+rVV10 of a compound with moments on an open d shell can be several times too narrow.", "r²SCAN+rVV10 can choose the wrong magnetic order, or give one to a crystal that really has none."], "caution": "The crystal's structure or ground state is in some doubt; see the notes after the results.", "structure": {"cell": {"a": 8.502, "b": 8.776, "c": 9.904, "alpha": 72.89, "beta": 68.71, "gamma": 89.32}, "sites": [["N", "2i", 0.171, 0.7062, 0.6121], ["N", "2i", 0.3117, 0.7264, 0.1826], ["N", "2i", 0.3763, 0.6366, 0.7859], ["N", "2i", 0.4309, 0.1712, 0.5919], ["H", "2i", 0.0272, 0.5, 0.6364], ["H", "2i", 0.046, 0.5615, 0.8366], ["H", "2i", 0.0676, 0.3184, 0.4057], ["H", "2i", -0.0087, 0.7612, 0.802], ["H", "2i", 0.1084, 0.64, 0.45], ["H", "2i", 0.0822, 0.932, 0.5529], ["H", "2i", 0.2261, 0.4139, 0.9118], ["H", "2i", 0.1823, 0.7154, 0.9492], ["H", "2i", 0.3165, 0.4964, 1.0155], ["H", "2i", 0.2498, 0.8879, 0.4016], ["H", "2i", 0.2956, 0.94, 0.5432], ["H", "2i", 0.2806, 0.8594, 0.7691], ["H", "2i", 0.4451, 0.4086, 0.8772], ["H", "2i", 0.3629, 0.3518, 0.259], ["H", "2i", 0.3854, 0.5851, 0.3457], ["H", "2i", 0.4397, 0.1641, 0.3166], ["H", "2i", 0.4821, 0.26, 0.1193], ["Cu", "2i", 0.3983, 0.6007, 0.5857], ["Pt", "1a", 0, 0, 0], ["C", "2i", 0.0522, 0.6266, 0.5709], ["C", "2i", 0.0969, 0.6873, 0.7768], ["C", "2i", 0.2018, 0.8776, 0.5222], ["C", "2i", 0.2327, 0.7332, 0.8263], ["C", "2i", 0.2931, 0.1806, 0.6718], ["C", "2i", 0.3386, 0.4791, 0.905], ["C", "2i", 0.2891, 0.8541, 0.1178], ["C", "2i", 0.4669, 0.2794, 0.2275], ["O", "2i", 0.3943, 0.5063, 0.4341], ["S", "2i", 0.0958, 0.2064, 0.7691], ["S", "2i", 0.2607, 0.0351, 0.0222]], "relaxed_in": "r²SCAN+rVV10", "starting_structure": "a measured one from the Crystallography Open Database"}, "values": {"filled_shells": {"N 2p": {"electrons_per_atom": 3.4, "centre_eV": -4.61, "lower_mark_eV": -7.9, "upper_mark_eV": -1.6}, "H 1s": {"electrons_per_atom": 0.6, "centre_eV": -5.89, "lower_mark_eV": -9.8, "upper_mark_eV": -3.6}, "Cu 3d": {"electrons_per_atom": 9.3, "centre_eV": -2.25, "lower_mark_eV": -4.5, "upper_mark_eV": -0.9}, "Pt 5d": {"electrons_per_atom": 8.8, "centre_eV": -2.6, "lower_mark_eV": -6.1, "upper_mark_eV": -0.7}, "C 2p": {"electrons_per_atom": 2.8, "centre_eV": -5.73, "lower_mark_eV": -8.6, "upper_mark_eV": -3.8}, "O 2p": {"electrons_per_atom": 5.1, "centre_eV": -3.73, "lower_mark_eV": -7.2, "upper_mark_eV": -1.0}, "S 3p": {"electrons_per_atom": 4.2, "centre_eV": -3.69, "lower_mark_eV": -7.9, "upper_mark_eV": -0.8}}, "shares_within_0.3_eV_of_the_valence_band_top_percent": {"Cu 3d": 31, "O 2p": 28, "N 2p": 26, "H 1s": 7, "C 2p": 2, "S 3p": 1, "the rest": 6}, "shares_within_0.3_eV_of_the_conduction_band_bottom_percent": {"Cu 3d": 48, "N 2p": 15, "O 2p": 15, "S 3p": 5, "Pt 5d": 5, "H 1s": 3, "C 2p": 2, "the rest": 7}, "shares_of_the_highest_filled_state_percent": {"Cu 3d": 30, "N 2p": 28, "O 2p": 27, "H 1s": 6, "C 2p": 3, "the rest": 5}, "shares_of_the_lowest_empty_state_percent": {"Cu 3d": 60, "O 2p": 15, "N 2p": 13, "H 1s": 4, "C 2p": 1, "the rest": 7}, "other_spins_edge_below_the_valence_band_top_eV": 0.39, "other_spins_edge_above_the_conduction_band_bottom_eV": 0.24, "top_and_bottom_have_opposite_spins": true}, "ground_state": {"method": "r²SCAN+rVV10", "program": "our DFT code", "energy_above_hull_meV_per_atom": 211, "magnetic_order": "ferromagnetic", "kind_of_order_is_decided_in_this_method": false}, "notes_on_the_results": {"notes": ["The remaining notes are on the crystal's structure and ground state.", "The crystal's relaxation moved far from the starting structure.", "Its volume ends 8% smaller than in the measured structure from which it began. The calculation leaves out thermal and zero-point expansion.", "The magnetic order is undecided, since the lowest states are too close to rank with confidence.", "The gap depends on the order: in r²SCAN+rVV10 and on the same k-points, another state, with opposed spins and no net moment, has a gap that is 0.06 eV wider."]}, "run_times": {"this_property": ["Our DFT code, r²SCAN+rVV10 single point with density of states (67 atoms, 36 k-points, 7×7×7 k-mesh for the density of states, spin-polarised): 6.0 min on 16 vCPUs (AMD EPYC)."]}}